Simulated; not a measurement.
{"material": "amorphous La₂O₃ on 4H-SiC", "family": "amorphous insulators on GaN and silicon carbide", "design": {"channel": "4H-SiC", "host": "La", "guest": null, "share": 0.2, "nitrogen": 0}, "what": "one periodic stack of amorphous La₂O₃ and 4H-SiC(0001), with two interfaces", "formula": "La34C120H24O63Si120", "method": "Quenched from the melt with the learned potential PET-MAD, and partly relaxed in r²SCAN with the channel's inner planes held. The barriers use this stack's line-up, HSE06 edges for the channel, and dielectric-dependent PBE0 edges for the vibrating glass. The channel is two mirrored halves, whose backs are capped with hydrogen and face each other across a gap.", "check_against_measurements": {"summary": "Barriers for holes were compared with 18 photoemission values from three groups, mostly of simple oxides on GaN. A change of insulator within one group's values was 0.63 eV off, against 1.03 eV for predicting no change, but among the metal oxides alone it was hardly better than predicting no change. Barriers for electrons failed the same check (1.6 eV off, no better than no change), and oxynitrides, the interface's own dipole and the other properties are unchecked.", "properties": {"barrier for holes": {"bar": "missed, with an error in a change of 0.63 eV, where 0.5 was allowed and predicting no change gives 1.03", "least_change_taken_as_resolved": "0.65 eV"}}, "failed": {"barrier for electrons": "an error in a change of 1.63 eV, against a bar of 0.50 and 1.60 for predicting no change"}}, "caveats": ["The hybrid's gaps of these glasses can miss those of real films by about 2 eV either way. Silica's is 9.9 eV against a measured 8.9 (Afanas'ev and Stesmans, 2000), and MgO's barriers on GaN are 2.3 eV for holes and 0.1 for electrons, against a measured 1.2 and 2.8 (Supardan and colleagues, 2019)."], "caution": "Some of these results are doubtful; see the notes after them.", "quench_ps": 13.8, "barriers_ev": {"electrons": -0.195, "holes": 2.123}, "r2scan_gap_at_one_k_point_ev": 1.442, "largest_force_left_ev_angstrom": 0.066, "structure_from_learned_potential": {"lattice_angstrom": [[9.228, 5.328, 0.0], [-9.228, 5.328, 0.0], [0.0, 0.0, 46.483]], "sites_fractional": [["Si", 0.0014, 0.5014, 0.5846], ["Si", 0.1694, 0.8347, 0.5898], ["Si", 0.9984, 0.0037, 0.5901], ["Si", 0.1639, 0.3313, 0.589], ["Si", 0.3304, 0.6615, 0.5907], ["Si", 0.3313, 0.166, 0.5918], ["Si", 0.4986, 0.4984, 0.5908], ["Si", 0.6675, 0.8363, 0.5919], ["Si", 0.5002, 0.0027, 0.5917], ["Si", 0.6701, 0.3365, 0.5896], ["Si", 0.8382, 0.6701, 0.5908], ["Si", 0.8335, 0.1731, 0.5889], ["C", 0.1693, 0.6689, 0.5753], ["C", 0.3346, 0.0019, 0.5767], ["C", 0.1668, 0.1664, 0.576], ["C", 0.3331, 0.4987, 0.5761], ["C", 0.4985, 0.8329, 0.5779], ["C", 0.4997, 0.3328, 0.577], ["C", 0.668, 0.6681, 0.5777], ["C", 0.8315, 0.0025, 0.5764], ["C", 0.6649, 0.1677, 0.5759], ["C", 0.8343, 0.5034, 0.5752], ["C", 0.0019, 0.8364, 0.5766], ["C", 0.0005, 0.3347, 0.5743], ["Si", 0.1674, 0.6672, 0.5349], ["Si", 0.3338, 0.0008, 0.5361], ["Si", 0.167, 0.1663, 0.5357], ["Si", 0.3337, 0.4999, 0.5357], ["Si", 0.4999, 0.8334, 0.5365], ["Si", 0.4993, 0.3328, 0.5361], ["Si", 0.6669, 0.6671, 0.5364], ["Si", 0.8326, 1.0, 0.5358], ["Si", 0.6655, 0.1662, 0.5356], ["Si", 0.8333, 0.5007, 0.5349], ["Si", 0.0003, 0.8341, 0.5359], ["Si", 0.0001, 0.3333, 0.5345], ["C", 0.1667, 0.5, 0.522], ["C", 0.3333, 0.8333, 0.522], ["C", 0.1667, 1.0, 0.522], ["C", 0.3333, 0.3333, 0.522], ["C", 0.5, 0.6667, 0.522], ["C", 0.5, 0.1667, 0.522], ["C", 0.6667, 0.5, 0.522], ["C", 0.8333, 0.8333, 0.522], ["C", 0.6667, 1.0, 0.522], ["C", 0.8333, 0.3333, 0.522], ["C", 0.0, 0.6667, 0.522], ["C", 0.0, 0.1667, 0.522], ["Si", 0.1667, 0.5, 0.4812], ["Si", 0.3333, 0.8333, 0.4812], ["Si", 0.1667, 1.0, 0.4812], ["Si", 0.3333, 0.3333, 0.4812], ["Si", 0.5, 0.6667, 0.4812], ["Si", 0.5, 0.1667, 0.4812], ["Si", 0.6667, 0.5, 0.4812], ["Si", 0.8333, 0.8333, 0.4812], ["Si", 0.6667, 1.0, 0.4812], ["Si", 0.8333, 0.3333, 0.4812], ["Si", 0.0, 0.6667, 0.4812], ["Si", 0.0, 0.1667, 0.4812], ["C", 0.1667, 0.6667, 0.4677], ["C", 0.3333, 0.0, 0.4677], ["C", 0.1667, 0.1667, 0.4677], ["C", 0.3333, 0.5, 0.4677], ["C", 0.5, 0.8333, 0.4677], ["C", 0.5, 0.3333, 0.4677], ["C", 0.6667, 0.6667, 0.4677], ["C", 0.8333, 0.0, 0.4677], ["C", 0.6667, 0.1667, 0.4677], ["C", 0.8333, 0.5, 0.4677], ["C", 0.0, 0.8333, 0.4677], ["C", 0.0, 0.3333, 0.4677], ["Si", 0.1667, 0.6667, 0.427], ["Si", 0.3333, 0.0, 0.427], ["Si", 0.1667, 0.1667, 0.427], ["Si", 0.3333, 0.5, 0.427], ["Si", 0.5, 0.8333, 0.427], ["Si", 0.5, 0.3333, 0.427], ["Si", 0.6667, 0.6667, 0.427], ["Si", 0.8333, 0.0, 0.427], ["Si", 0.6667, 0.1667, 0.427], ["Si", 0.8333, 0.5, 0.427], ["Si", 0.0, 0.8333, 0.427], ["Si", 0.0, 0.3333, 0.427], ["C", 1.0, 0.5, 0.4136], ["C", 0.1667, 0.8333, 0.4136], ["C", 0.0, 0.0, 0.4136], ["C", 0.1667, 0.3333, 0.4136], ["C", 0.3333, 0.6667, 0.4136], ["C", 0.3333, 0.1667, 0.4136], ["C", 0.5, 0.5, 0.4136], ["C", 0.6667, 0.8333, 0.4136], ["C", 0.5, 1.0, 0.4136], ["C", 0.6667, 0.3333, 0.4136], ["C", 0.8333, 0.6667, 0.4136], ["C", 0.8333, 0.1667, 0.4136], ["Si", 1.0, 0.5, 0.3729], ["Si", 0.1667, 0.8333, 0.3729], ["Si", 0.0, 0.0, 0.3729], ["Si", 0.1667, 0.3333, 0.3729], ["Si", 0.3333, 0.6667, 0.3729], ["Si", 0.3333, 0.1667, 0.3729], ["Si", 0.5, 0.5, 0.3729], ["Si", 0.6667, 0.8333, 0.3729], ["Si", 0.5, 1.0, 0.3729], ["Si", 0.6667, 0.3333, 0.3729], ["Si", 0.8333, 0.6667, 0.3729], ["Si", 0.8333, 0.1667, 0.3729], ["C", 0.1667, 0.6667, 0.3593], ["C", 0.3333, 0.0, 0.3593], ["C", 0.1667, 0.1667, 0.3593], ["C", 0.3333, 0.5, 0.3593], ["C", 0.5, 0.8333, 0.3593], ["C", 0.5, 0.3333, 0.3593], ["C", 0.6667, 0.6667, 0.3593], ["C", 0.8333, 0.0, 0.3593], ["C", 0.6667, 0.1667, 0.3593], ["C", 0.8333, 0.5, 0.3593], ["C", 0.0, 0.8333, 0.3593], ["C", 0.0, 0.3333, 0.3593], ["H", 0.1667, 0.6667, 0.3363], ["H", 0.3333, 0.0, 0.3363], ["H", 0.1667, 0.1667, 0.3363], ["H", 0.3333, 0.5, 0.3363], ["H", 0.5, 0.8333, 0.3363], ["H", 0.5, 0.3333, 0.3363], ["H", 0.6667, 0.6667, 0.3363], ["H", 0.8333, 0.0, 0.3363], ["H", 0.6667, 0.1667, 0.3363], ["H", 0.8333, 0.5, 0.3363], ["H", 0.0, 0.8333, 0.3363], ["H", 0.0, 0.3333, 0.3363], ["Si", 0.9983, 0.4976, 0.999], ["Si", 0.1642, 0.8275, 0.0], ["Si", 0.0134, 0.0031, 0.0007], ["Si", 0.1712, 0.3327, 0.9993], ["Si", 0.3293, 0.6623, 0.9998], ["Si", 0.3376, 0.1702, 0.9993], ["Si", 0.5022, 0.5051, 0.0017], ["Si", 0.6581, 0.8292, 0.0005], ["Si", 0.4996, 1.0, 0.9986], ["Si", 0.6677, 0.3369, 0.9985], ["Si", 0.8326, 0.6733, 1.0], ["Si", 0.8355, 0.1637, 0.9981], ["C", 0.164, 0.6626, 0.0135], ["C", 0.3325, 0.9994, 0.0123], ["C", 0.1728, 0.17, 0.0141], ["C", 0.333, 0.4999, 0.0141], ["C", 0.4953, 0.8329, 0.0135], ["C", 0.5024, 0.3354, 0.0133], ["C", 0.6675, 0.6699, 0.0147], ["C", 0.8356, 0.9968, 0.0117], ["C", 0.6685, 0.1678, 0.0118], ["C", 0.8336, 0.5031, 0.0123], ["C", 0.0021, 0.833, 0.0141], ["C", 0.0007, 0.3314, 0.0122], ["Si", 0.166, 0.6657, 0.0541], ["Si", 0.3332, 0.9999, 0.0536], ["Si", 0.1681, 0.1675, 0.0544], ["Si", 0.3329, 0.4999, 0.0543], ["Si", 0.4989, 0.8333, 0.0541], ["Si", 0.5004, 0.3333, 0.054], ["Si", 0.6671, 0.6675, 0.0547], ["Si", 0.8338, 0.9995, 0.0535], ["Si", 0.6671, 0.167, 0.0533], ["Si", 0.8333, 0.5005, 0.0536], ["Si", 0.0003, 0.8331, 0.0544], ["Si", 1.0, 0.3329, 0.0535], ["C", 0.1667, 0.5, 0.0676], ["C", 0.3333, 0.8333, 0.0676], ["C", 0.1667, 1.0, 0.0676], ["C", 0.3333, 0.3333, 0.0676], ["C", 0.5, 0.6667, 0.0676], ["C", 0.5, 0.1667, 0.0676], ["C", 0.6667, 0.5, 0.0676], ["C", 0.8333, 0.8333, 0.0676], ["C", 0.6667, 1.0, 0.0676], ["C", 0.8333, 0.3333, 0.0676], ["C", 0.0, 0.6667, 0.0676], ["C", 0.0, 0.1667, 0.0676], ["Si", 0.1667, 0.5, 0.1083], ["Si", 0.3333, 0.8333, 0.1083], ["Si", 0.1667, 1.0, 0.1083], ["Si", 0.3333, 0.3333, 0.1083], ["Si", 0.5, 0.6667, 0.1083], ["Si", 0.5, 0.1667, 0.1083], ["Si", 0.6667, 0.5, 0.1083], ["Si", 0.8333, 0.8333, 0.1083], ["Si", 0.6667, 1.0, 0.1083], ["Si", 0.8333, 0.3333, 0.1083], ["Si", 0.0, 0.6667, 0.1083], ["Si", 0.0, 0.1667, 0.1083], ["C", 0.1667, 0.6667, 0.1219], ["C", 0.3333, 0.0, 0.1219], ["C", 0.1667, 0.1667, 0.1219], ["C", 0.3333, 0.5, 0.1219], ["C", 0.5, 0.8333, 0.1219], ["C", 0.5, 0.3333, 0.1219], ["C", 0.6667, 0.6667, 0.1219], ["C", 0.8333, 0.0, 0.1219], ["C", 0.6667, 0.1667, 0.1219], ["C", 0.8333, 0.5, 0.1219], ["C", 0.0, 0.8333, 0.1219], ["C", 0.0, 0.3333, 0.1219], ["Si", 0.1667, 0.6667, 0.1625], ["Si", 0.3333, 0.0, 0.1625], ["Si", 0.1667, 0.1667, 0.1625], ["Si", 0.3333, 0.5, 0.1625], ["Si", 0.5, 0.8333, 0.1625], ["Si", 0.5, 0.3333, 0.1625], ["Si", 0.6667, 0.6667, 0.1625], ["Si", 0.8333, 0.0, 0.1625], ["Si", 0.6667, 0.1667, 0.1625], ["Si", 0.8333, 0.5, 0.1625], ["Si", 0.0, 0.8333, 0.1625], ["Si", 0.0, 0.3333, 0.1625], ["C", 1.0, 0.5, 0.1759], ["C", 0.1667, 0.8333, 0.1759], ["C", 0.0, 0.0, 0.1759], ["C", 0.1667, 0.3333, 0.1759], ["C", 0.3333, 0.6667, 0.1759], ["C", 0.3333, 0.1667, 0.1759], ["C", 0.5, 0.5, 0.1759], ["C", 0.6667, 0.8333, 0.1759], ["C", 0.5, 1.0, 0.1759], ["C", 0.6667, 0.3333, 0.1759], ["C", 0.8333, 0.6667, 0.1759], ["C", 0.8333, 0.1667, 0.1759], ["Si", 1.0, 0.5, 0.2167], ["Si", 0.1667, 0.8333, 0.2167], ["Si", 0.0, 0.0, 0.2167], ["Si", 0.1667, 0.3333, 0.2167], ["Si", 0.3333, 0.6667, 0.2167], ["Si", 0.3333, 0.1667, 0.2167], ["Si", 0.5, 0.5, 0.2167], ["Si", 0.6667, 0.8333, 0.2167], ["Si", 0.5, 1.0, 0.2167], ["Si", 0.6667, 0.3333, 0.2167], ["Si", 0.8333, 0.6667, 0.2167], ["Si", 0.8333, 0.1667, 0.2167], ["C", 0.1667, 0.6667, 0.2302], ["C", 0.3333, 0.0, 0.2302], ["C", 0.1667, 0.1667, 0.2302], ["C", 0.3333, 0.5, 0.2302], ["C", 0.5, 0.8333, 0.2302], ["C", 0.5, 0.3333, 0.2302], ["C", 0.6667, 0.6667, 0.2302], ["C", 0.8333, 0.0, 0.2302], ["C", 0.6667, 0.1667, 0.2302], ["C", 0.8333, 0.5, 0.2302], ["C", 0.0, 0.8333, 0.2302], ["C", 0.0, 0.3333, 0.2302], ["H", 0.1667, 0.6667, 0.2533], ["H", 0.3333, 0.0, 0.2533], ["H", 0.1667, 0.1667, 0.2533], ["H", 0.3333, 0.5, 0.2533], ["H", 0.5, 0.8333, 0.2533], ["H", 0.5, 0.3333, 0.2533], ["H", 0.6667, 0.6667, 0.2533], ["H", 0.8333, 0.0, 0.2533], ["H", 0.6667, 0.1667, 0.2533], ["H", 0.8333, 0.5, 0.2533], ["H", 0.0, 0.8333, 0.2533], ["H", 0.0, 0.3333, 0.2533], ["La", 0.532, 0.2308, 0.6605], ["O", 0.6678, 0.275, 0.8388], ["O", 0.978, 0.8583, 0.9058], ["O", 0.6924, 0.4499, 0.9054], ["La", 0.1487, 0.4559, 0.93], ["La", 0.6701, 0.6503, 0.6596], ["O", 0.2352, 0.3896, 0.7427], ["O", 0.185, 0.4987, 0.8425], ["La", 0.1569, 0.7217, 0.8591], ["La", 0.9451, 0.5175, 0.6522], ["O", 0.174, 0.692, 0.9081], ["La", 0.1392, 0.7438, 0.726], ["La", 0.1146, 0.9503, 0.6587], ["O", 0.3334, 0.0466, 0.6884], ["O", 0.6738, 0.8427, 0.6272], ["O", 0.4988, 0.9992, 0.963], ["O", 0.1122, 0.7599, 0.8094], ["O", 0.1102, 0.7341, 0.6777], ["La", 0.2404, 0.3973, 0.7945], ["O", 0.2804, 0.2066, 0.7809], ["La", 0.8051, 0.0746, 0.7936], ["La", 0.9629, 0.5305, 0.7886], ["O", 0.8324, 0.6953, 0.9647], ["O", 0.4456, 0.0435, 0.9058], ["La", 0.4546, 0.8149, 0.9305], ["La", 0.664, 0.6626, 0.7935], ["O", 0.4432, 0.6428, 0.7858], ["La", 0.4264, 0.5904, 0.8578], ["O", 0.6909, 0.3529, 0.624], ["O", 0.667, 0.3448, 0.9629], ["O", 0.0457, 0.0103, 0.9659], ["O", 0.3833, 0.5232, 0.9052], ["La", 0.8419, 0.9268, 0.9405], ["O", 0.5681, 0.0318, 0.7816], ["O", 0.311, 0.6439, 0.6255], ["La", 0.9388, 0.3189, 0.8528], ["O", 0.7511, 0.4848, 0.679], ["La", 0.1125, 0.9806, 0.7999], ["La", 0.8868, 0.9181, 0.7294], ["La", 0.702, 0.1998, 0.9298], ["O", 0.8116, 0.0872, 0.7412], ["O", 0.7531, 0.0647, 0.8442], ["La", 0.3662, 0.8173, 0.6603], ["O", 0.1076, 0.9324, 0.7448], ["O", 0.3892, 0.822, 0.7203], ["O", 0.3261, 0.16, 0.627], ["La", 0.3604, 0.8142, 0.7956], ["O", 0.9933, 0.493, 0.9634], ["O", 0.3174, 0.6518, 0.9647], ["O", 0.1823, 0.3314, 0.9643], ["O", 0.5228, 0.236, 0.7436], ["La", 0.6979, 0.4862, 0.8568], ["La", 0.5316, 0.0434, 0.8588], ["O", 0.6638, 0.6742, 0.7385], ["O", 0.0613, 0.1472, 0.7003], ["La", 0.8522, 0.9366, 0.8658], ["O", 0.0885, 0.4475, 0.6819], ["O", 0.9232, 0.5051, 0.737], ["O", 0.6347, 0.8213, 0.9653], ["O", 0.688, 0.9518, 0.9052], ["O", 0.924, 0.3266, 0.9021], ["La", 0.2232, 0.9827, 0.9326], ["La", 0.9223, 0.6136, 0.9304], ["O", 0.6888, 0.1434, 0.6848], ["O", 0.4498, 0.3848, 0.6948], ["O", 0.0193, 0.0832, 0.8324], ["La", 0.2839, 0.1912, 0.7259], ["O", 0.8589, 0.8582, 0.6808], ["O", 0.7034, 0.7165, 0.8464], ["O", 0.3474, 0.1783, 0.9636], ["La", 0.8315, 0.0568, 0.6581], ["La", 0.4788, 0.3881, 0.9328], ["O", 0.1532, 0.812, 0.9647], ["O", 0.9796, 0.3191, 0.7945], ["O", 0.4743, 0.44, 0.8267], ["O", 0.8427, 0.1979, 0.6231], ["O", 0.1924, 0.631, 0.7652], ["La", 0.5751, 0.0575, 0.7282], ["O", 0.9918, 0.0083, 0.6249], ["O", 0.8511, 0.6675, 0.6258], ["O", 0.4579, 0.6653, 0.6795], ["La", 0.6896, 0.4685, 0.7271], ["O", 0.9317, 0.536, 0.8491], ["O", 0.4913, 0.4936, 0.6259], ["La", 0.4225, 0.6229, 0.7293], ["O", 0.8348, 0.1506, 0.9626], ["O", 0.8622, 0.8942, 0.7827], ["La", 0.5104, 0.2384, 0.7963], ["O", 0.5007, 0.0081, 0.6269], ["O", 0.1469, 0.3229, 0.6231], ["La", 0.0053, 0.3236, 0.7233], ["O", 0.7194, 0.4844, 0.784], ["O", 0.3556, 0.0245, 0.824], ["O", 0.5121, 0.5245, 0.9672], ["O", 0.4021, 0.7929, 0.8472], ["La", 0.2854, 0.4263, 0.6603], ["O", 0.1748, 0.8251, 0.6246]]}, "structure_after_r2scan": {"lattice_angstrom": [[9.228, 5.328, 0.0], [-9.228, 5.328, 0.0], [0.0, 0.0, 46.483]], "sites_fractional": [["Si", 0.0014, 0.5002, 0.5793], ["Si", 0.1694, 0.8346, 0.5895], ["Si", 0.9988, 0.0025, 0.5906], ["Si", 0.1643, 0.3308, 0.5886], ["Si", 0.3307, 0.6599, 0.5905], ["Si", 0.3301, 0.1648, 0.5915], ["Si", 0.4971, 0.4966, 0.5906], ["Si", 0.666, 0.8347, 0.5927], ["Si", 0.4986, 0.0017, 0.5903], ["Si", 0.6665, 0.333, 0.5894], ["Si", 0.8389, 0.67, 0.5912], ["Si", 0.8305, 0.1714, 0.5896], ["C", 0.1688, 0.6676, 0.5754], ["C", 0.3331, 0.0011, 0.5762], ["C", 0.1657, 0.1655, 0.5761], ["C", 0.3325, 0.4977, 0.5759], ["C", 0.4981, 0.8316, 0.5778], ["C", 0.4985, 0.3317, 0.5768], ["C", 0.6678, 0.6668, 0.5783], ["C", 0.8312, 0.0018, 0.5773], ["C", 0.6645, 0.1667, 0.5756], ["C", 0.8338, 0.5017, 0.5757], ["C", 0.0016, 0.8355, 0.5768], ["C", 0.9991, 0.3325, 0.5744], ["Si", 0.1682, 0.6678, 0.5343], ["Si", 0.3332, 0.001, 0.5358], ["Si", 0.1672, 0.1661, 0.5358], ["Si", 0.3341, 0.4997, 0.5356], ["Si", 0.5002, 0.8328, 0.5365], ["Si", 0.4987, 0.332, 0.5361], ["Si", 0.667, 0.6674, 0.5366], ["Si", 0.8321, 0.9997, 0.5363], ["Si", 0.6652, 0.1656, 0.5355], ["Si", 0.8325, 0.5004, 0.5344], ["Si", 0.0002, 0.8345, 0.536], ["Si", 0.9998, 0.3321, 0.5339], ["C", 0.1667, 0.5, 0.522], ["C", 0.3333, 0.8333, 0.522], ["C", 0.1667, 1.0, 0.522], ["C", 0.3333, 0.3333, 0.522], ["C", 0.5, 0.6667, 0.522], ["C", 0.5, 0.1667, 0.522], ["C", 0.6667, 0.5, 0.522], ["C", 0.8333, 0.8333, 0.522], ["C", 0.6667, 1.0, 0.522], ["C", 0.8333, 0.3333, 0.522], ["C", 0.0, 0.6667, 0.522], ["C", 0.0, 0.1667, 0.522], ["Si", 0.1667, 0.5, 0.4812], ["Si", 0.3333, 0.8333, 0.4812], ["Si", 0.1667, 1.0, 0.4812], ["Si", 0.3333, 0.3333, 0.4812], ["Si", 0.5, 0.6667, 0.4812], ["Si", 0.5, 0.1667, 0.4812], ["Si", 0.6667, 0.5, 0.4812], ["Si", 0.8333, 0.8333, 0.4812], ["Si", 0.6667, 1.0, 0.4812], ["Si", 0.8333, 0.3333, 0.4812], ["Si", 0.0, 0.6667, 0.4812], ["Si", 0.0, 0.1667, 0.4812], ["C", 0.1667, 0.6667, 0.4677], ["C", 0.3333, 0.0, 0.4677], ["C", 0.1667, 0.1667, 0.4677], ["C", 0.3333, 0.5, 0.4677], ["C", 0.5, 0.8333, 0.4677], ["C", 0.5, 0.3333, 0.4677], ["C", 0.6667, 0.6667, 0.4677], ["C", 0.8333, 0.0, 0.4677], ["C", 0.6667, 0.1667, 0.4677], ["C", 0.8333, 0.5, 0.4677], ["C", 0.0, 0.8333, 0.4677], ["C", 0.0, 0.3333, 0.4677], ["Si", 0.1667, 0.6667, 0.427], ["Si", 0.3333, 0.0, 0.427], ["Si", 0.1667, 0.1667, 0.427], ["Si", 0.3333, 0.5, 0.427], ["Si", 0.5, 0.8333, 0.427], ["Si", 0.5, 0.3333, 0.427], ["Si", 0.6667, 0.6667, 0.427], ["Si", 0.8333, 0.0, 0.427], ["Si", 0.6667, 0.1667, 0.427], ["Si", 0.8333, 0.5, 0.427], ["Si", 0.0, 0.8333, 0.427], ["Si", 0.0, 0.3333, 0.427], ["C", 1.0, 0.5, 0.4136], ["C", 0.1667, 0.8333, 0.4136], ["C", 0.0, 0.0, 0.4136], ["C", 0.1667, 0.3333, 0.4136], ["C", 0.3333, 0.6667, 0.4136], ["C", 0.3333, 0.1667, 0.4136], ["C", 0.5, 0.5, 0.4136], ["C", 0.6667, 0.8333, 0.4136], ["C", 0.5, 1.0, 0.4136], ["C", 0.6667, 0.3333, 0.4136], ["C", 0.8333, 0.6667, 0.4136], ["C", 0.8333, 0.1667, 0.4136], ["Si", 1.0, 0.5, 0.3729], ["Si", 0.1667, 0.8333, 0.3729], ["Si", 0.0, 0.0, 0.3729], ["Si", 0.1667, 0.3333, 0.3729], ["Si", 0.3333, 0.6667, 0.3729], ["Si", 0.3333, 0.1667, 0.3729], ["Si", 0.5, 0.5, 0.3729], ["Si", 0.6667, 0.8333, 0.3729], ["Si", 0.5, 1.0, 0.3729], ["Si", 0.6667, 0.3333, 0.3729], ["Si", 0.8333, 0.6667, 0.3729], ["Si", 0.8333, 0.1667, 0.3729], ["C", 0.1667, 0.6667, 0.3593], ["C", 0.3333, 0.0, 0.3593], ["C", 0.1667, 0.1667, 0.3593], ["C", 0.3333, 0.5, 0.3593], ["C", 0.5, 0.8333, 0.3593], ["C", 0.5, 0.3333, 0.3593], ["C", 0.6667, 0.6667, 0.3593], ["C", 0.8333, 0.0, 0.3593], ["C", 0.6667, 0.1667, 0.3593], ["C", 0.8333, 0.5, 0.3593], ["C", 0.0, 0.8333, 0.3593], ["C", 0.0, 0.3333, 0.3593], ["H", 0.1667, 0.6667, 0.3363], ["H", 0.3333, 0.0, 0.3363], ["H", 0.1667, 0.1667, 0.3363], ["H", 0.3333, 0.5, 0.3363], ["H", 0.5, 0.8333, 0.3363], ["H", 0.5, 0.3333, 0.3363], ["H", 0.6667, 0.6667, 0.3363], ["H", 0.8333, 0.0, 0.3363], ["H", 0.6667, 0.1667, 0.3363], ["H", 0.8333, 0.5, 0.3363], ["H", 0.0, 0.8333, 0.3363], ["H", 0.0, 0.3333, 0.3363], ["Si", 0.9979, 0.4977, 0.9992], ["Si", 0.1634, 0.8269, 0.0003], ["Si", 0.0139, 0.0025, 0.001], ["Si", 0.1701, 0.332, 0.9997], ["Si", 0.3288, 0.6615, 0.0002], ["Si", 0.3364, 0.1692, 0.9994], ["Si", 0.5011, 0.5042, 0.002], ["Si", 0.658, 0.8284, 0.0008], ["Si", 0.4987, 0.999, 0.9987], ["Si", 0.667, 0.3364, 0.9991], ["Si", 0.832, 0.6726, 0.0003], ["Si", 0.835, 0.1637, 0.9985], ["C", 0.164, 0.6625, 0.0136], ["C", 0.3321, 0.9988, 0.0123], ["C", 0.1723, 0.1696, 0.0143], ["C", 0.3324, 0.4991, 0.0143], ["C", 0.4951, 0.8323, 0.0136], ["C", 0.5014, 0.3346, 0.0134], ["C", 0.6667, 0.6688, 0.0148], ["C", 0.8357, 0.9967, 0.0118], ["C", 0.6677, 0.1669, 0.0119], ["C", 0.8333, 0.5027, 0.0125], ["C", 0.0016, 0.8323, 0.0144], ["C", 0.0001, 0.3314, 0.0124], ["Si", 0.1659, 0.6656, 0.0541], ["Si", 0.333, 0.9997, 0.0536], ["Si", 0.1681, 0.1675, 0.0544], ["Si", 0.3327, 0.4997, 0.0544], ["Si", 0.4986, 0.833, 0.0541], ["Si", 0.5, 0.3332, 0.054], ["Si", 0.6669, 0.6672, 0.0547], ["Si", 0.8339, 0.9992, 0.0535], ["Si", 0.6669, 0.1667, 0.0534], ["Si", 0.8333, 0.5005, 0.0536], ["Si", 0.0002, 0.8329, 0.0545], ["Si", 0.9999, 0.333, 0.0535], ["C", 0.1667, 0.5, 0.0676], ["C", 0.3333, 0.8333, 0.0676], ["C", 0.1667, 1.0, 0.0676], ["C", 0.3333, 0.3333, 0.0676], ["C", 0.5, 0.6667, 0.0676], ["C", 0.5, 0.1667, 0.0676], ["C", 0.6667, 0.5, 0.0676], ["C", 0.8333, 0.8333, 0.0676], ["C", 0.6667, 1.0, 0.0676], ["C", 0.8333, 0.3333, 0.0676], ["C", 0.0, 0.6667, 0.0676], ["C", 0.0, 0.1667, 0.0676], ["Si", 0.1667, 0.5, 0.1083], ["Si", 0.3333, 0.8333, 0.1083], ["Si", 0.1667, 1.0, 0.1083], ["Si", 0.3333, 0.3333, 0.1083], ["Si", 0.5, 0.6667, 0.1083], ["Si", 0.5, 0.1667, 0.1083], ["Si", 0.6667, 0.5, 0.1083], ["Si", 0.8333, 0.8333, 0.1083], ["Si", 0.6667, 1.0, 0.1083], ["Si", 0.8333, 0.3333, 0.1083], ["Si", 0.0, 0.6667, 0.1083], ["Si", 0.0, 0.1667, 0.1083], ["C", 0.1667, 0.6667, 0.1219], ["C", 0.3333, 0.0, 0.1219], ["C", 0.1667, 0.1667, 0.1219], ["C", 0.3333, 0.5, 0.1219], ["C", 0.5, 0.8333, 0.1219], ["C", 0.5, 0.3333, 0.1219], ["C", 0.6667, 0.6667, 0.1219], ["C", 0.8333, 0.0, 0.1219], ["C", 0.6667, 0.1667, 0.1219], ["C", 0.8333, 0.5, 0.1219], ["C", 0.0, 0.8333, 0.1219], ["C", 0.0, 0.3333, 0.1219], ["Si", 0.1667, 0.6667, 0.1625], ["Si", 0.3333, 0.0, 0.1625], ["Si", 0.1667, 0.1667, 0.1625], ["Si", 0.3333, 0.5, 0.1625], ["Si", 0.5, 0.8333, 0.1625], ["Si", 0.5, 0.3333, 0.1625], ["Si", 0.6667, 0.6667, 0.1625], ["Si", 0.8333, 0.0, 0.1625], ["Si", 0.6667, 0.1667, 0.1625], ["Si", 0.8333, 0.5, 0.1625], ["Si", 0.0, 0.8333, 0.1625], ["Si", 0.0, 0.3333, 0.1625], ["C", 1.0, 0.5, 0.1759], ["C", 0.1667, 0.8333, 0.1759], ["C", 0.0, 0.0, 0.1759], ["C", 0.1667, 0.3333, 0.1759], ["C", 0.3333, 0.6667, 0.1759], ["C", 0.3333, 0.1667, 0.1759], ["C", 0.5, 0.5, 0.1759], ["C", 0.6667, 0.8333, 0.1759], ["C", 0.5, 1.0, 0.1759], ["C", 0.6667, 0.3333, 0.1759], ["C", 0.8333, 0.6667, 0.1759], ["C", 0.8333, 0.1667, 0.1759], ["Si", 1.0, 0.5, 0.2167], ["Si", 0.1667, 0.8333, 0.2167], ["Si", 0.0, 0.0, 0.2167], ["Si", 0.1667, 0.3333, 0.2167], ["Si", 0.3333, 0.6667, 0.2167], ["Si", 0.3333, 0.1667, 0.2167], ["Si", 0.5, 0.5, 0.2167], ["Si", 0.6667, 0.8333, 0.2167], ["Si", 0.5, 1.0, 0.2167], ["Si", 0.6667, 0.3333, 0.2167], ["Si", 0.8333, 0.6667, 0.2167], ["Si", 0.8333, 0.1667, 0.2167], ["C", 0.1667, 0.6667, 0.2302], ["C", 0.3333, 0.0, 0.2302], ["C", 0.1667, 0.1667, 0.2302], ["C", 0.3333, 0.5, 0.2302], ["C", 0.5, 0.8333, 0.2302], ["C", 0.5, 0.3333, 0.2302], ["C", 0.6667, 0.6667, 0.2302], ["C", 0.8333, 0.0, 0.2302], ["C", 0.6667, 0.1667, 0.2302], ["C", 0.8333, 0.5, 0.2302], ["C", 0.0, 0.8333, 0.2302], ["C", 0.0, 0.3333, 0.2302], ["H", 0.1667, 0.6667, 0.2533], ["H", 0.3333, 0.0, 0.2533], ["H", 0.1667, 0.1667, 0.2533], ["H", 0.3333, 0.5, 0.2533], ["H", 0.5, 0.8333, 0.2533], ["H", 0.5, 0.3333, 0.2533], ["H", 0.6667, 0.6667, 0.2533], ["H", 0.8333, 0.0, 0.2533], ["H", 0.6667, 0.1667, 0.2533], ["H", 0.8333, 0.5, 0.2533], ["H", 0.0, 0.8333, 0.2533], ["H", 0.0, 0.3333, 0.2533], ["La", 0.5201, 0.2108, 0.6588], ["O", 0.6666, 0.2533, 0.8389], ["O", 0.98, 0.8603, 0.9074], ["O", 0.6969, 0.4448, 0.9057], ["La", 0.1479, 0.4546, 0.931], ["La", 0.6694, 0.6402, 0.6584], ["O", 0.2515, 0.3696, 0.7414], ["O", 0.1868, 0.4799, 0.843], ["La", 0.1629, 0.6989, 0.8575], ["La", 0.9355, 0.4869, 0.6513], ["O", 0.1762, 0.6919, 0.9072], ["La", 0.1421, 0.7254, 0.7256], ["La", 0.1029, 0.9191, 0.6588], ["O", 0.3245, 0.0137, 0.6877], ["O", 0.6688, 0.8375, 0.6282], ["O", 0.4972, 0.997, 0.963], ["O", 0.1168, 0.7371, 0.806], ["O", 0.1135, 0.697, 0.6781], ["La", 0.243, 0.3795, 0.7943], ["O", 0.2781, 0.1841, 0.781], ["La", 0.8061, 0.056, 0.7948], ["La", 0.9622, 0.5055, 0.7884], ["O", 0.8314, 0.6954, 0.9651], ["O", 0.4573, 0.0467, 0.9053], ["La", 0.4586, 0.8101, 0.931], ["La", 0.6699, 0.6448, 0.7939], ["O", 0.4491, 0.6269, 0.7873], ["La", 0.4298, 0.5737, 0.8574], ["O", 0.6855, 0.3499, 0.6239], ["O", 0.6654, 0.344, 0.9635], ["O", 0.0484, 0.0093, 0.9663], ["O", 0.3806, 0.5149, 0.905], ["La", 0.8457, 0.9342, 0.9419], ["O", 0.575, 0.02, 0.7831], ["O", 0.3109, 0.6407, 0.6253], ["La", 0.9399, 0.301, 0.8537], ["O", 0.7512, 0.4615, 0.6787], ["La", 0.1153, 0.9614, 0.8006], ["La", 0.8885, 0.9044, 0.7294], ["La", 0.6997, 0.2017, 0.9307], ["O", 0.8227, 0.0849, 0.7415], ["O", 0.7584, 0.0491, 0.8451], ["La", 0.3938, 0.8233, 0.6588], ["O", 0.1031, 0.9064, 0.744], ["O", 0.3944, 0.8147, 0.7352], ["O", 0.3247, 0.1601, 0.627], ["La", 0.3619, 0.7947, 0.7919], ["O", 0.9919, 0.4932, 0.9635], ["O", 0.3164, 0.6497, 0.965], ["O", 0.1794, 0.3292, 0.9647], ["O", 0.5283, 0.2212, 0.7427], ["La", 0.699, 0.4651, 0.8569], ["La", 0.5322, 0.0218, 0.8586], ["O", 0.6651, 0.6564, 0.7389], ["O", 0.0654, 0.1228, 0.7017], ["La", 0.8526, 0.9154, 0.8671], ["O", 0.0257, 0.3602, 0.6787], ["O", 0.9224, 0.4882, 0.7365], ["O", 0.6363, 0.8217, 0.9656], ["O", 0.6832, 0.9295, 0.9045], ["O", 0.9255, 0.3125, 0.9023], ["La", 0.2286, 0.9797, 0.9328], ["La", 0.9252, 0.6196, 0.9311], ["O", 0.637, 0.0464, 0.6811], ["O", 0.4438, 0.3542, 0.6911], ["O", 0.0237, 0.057, 0.8341], ["La", 0.2857, 0.1674, 0.7249], ["O", 0.8574, 0.839, 0.6811], ["O", 0.7068, 0.6949, 0.8465], ["O", 0.3474, 0.1763, 0.9636], ["La", 0.8525, 0.0668, 0.6589], ["La", 0.4807, 0.3868, 0.9337], ["O", 0.1519, 0.8101, 0.9649], ["O", 0.9836, 0.2963, 0.796], ["O", 0.4744, 0.4179, 0.8263], ["O", 0.8402, 0.2018, 0.6238], ["O", 0.1838, 0.5743, 0.7636], ["La", 0.5837, 0.0442, 0.729], ["O", 0.9947, 0.0033, 0.6257], ["O", 0.8544, 0.6646, 0.6262], ["O", 0.4387, 0.6432, 0.6818], ["La", 0.6923, 0.4539, 0.7268], ["O", 0.9327, 0.5194, 0.8471], ["O", 0.486, 0.4892, 0.6258], ["La", 0.4252, 0.6087, 0.7314], ["O", 0.8337, 0.1515, 0.963], ["O", 0.8635, 0.8781, 0.7828], ["La", 0.5097, 0.2193, 0.7966], ["O", 0.4981, 0.0103, 0.6253], ["O", 0.1419, 0.3227, 0.6228], ["La", 0.018, 0.3145, 0.7259], ["O", 0.7198, 0.4648, 0.7839], ["O", 0.3529, 0.0041, 0.8237], ["O", 0.5096, 0.5233, 0.9674], ["O", 0.4076, 0.7742, 0.845], ["La", 0.2817, 0.4075, 0.6599], ["O", 0.1781, 0.8222, 0.6241]]}, "definitions": "The barrier for holes is the channel's valence edge less the insulator's, and that for electrons is the insulator's conduction edge less the channel's. By our own rule, the glass's valence edge passes over one filled level for every 20 anions, which in oxides usually puts it 0.2 to 0.7 eV under the highest, and with nitrogen can put it further. Its conduction edge passes over up to as many empty levels that are spread over fewer than ten atoms.", "notes_on_the_results": {"known_limit": "Against 12 measured cases on GaN and SiC, ten of this method's conduction edges were within about 0.8 eV, as often high as low. MgO's was about 3 eV too low, and that of an oxide of Al and Ti 1.5 eV too high. So a change in the barrier for electrons between insulators was no better than predicting none. "}, "run_times": ["r²SCAN and HSE06 on the channel's crystal (8 atoms): 8 s on 16 vCPUs (Intel Xeon).", "melt, quench and vibrations of the glass with PET-MAD, 6 runs (90 atoms): 837 to 2,904 s each on 4 vCPUs (AMD EPYC, Intel Xeon).", "r²SCAN relaxation of the glass in the DFT code, 6 runs (90 atoms): 275 to 450 s each on 16 vCPUs (AMD EPYC, Intel Xeon).", "levels of the glass in the DFT code, once with HSE06 and twice with dielectric-dependent PBE0, 6 runs (90 atoms): 260 to 976 s each on 16 vCPUs (AMD EPYC, Intel Xeon).", "melt and quench of the insulator on the channel with PET-MAD, 10 runs (265 atoms): 684 to 1,823 s each on 16 vCPUs (AMD EPYC, Intel Xeon).", "r²SCAN relaxation of the stack in the DFT code, 10 runs (361 atoms): 187 to 464 s each on 16 vCPUs (AMD EPYC, Intel Xeon)."]}